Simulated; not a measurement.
{"formula": "Ti5TaCo4", "space_group": "P4/mmm", "property": "Bader charges", "method": {"name": "r²SCAN, with Bader's analysis of the density", "program": "our DFT code", "known_error": "In our tests on over 100 crystals, our DFT code's and VASP's mean charges of an element differed by 0.01 e in the median, and by about 0.3 e at most, in perchlorates, where our DFT code's match a calculation with all the electrons."}, "notes": ["Sites are numbered by element in the order of the structure's list, and are given only where an element's atoms differ by 0.05 e or more.", "A Bader charge is not an oxidation state: in a salt it's usually smaller, and in an alloy it also counts how the atoms share the space.", "Our own script averages the atoms' charges, and gives any maximum of the density on a bond between two like atoms of a non-metal or metalloid to those atoms.", "Electrons between the atoms, as in an electride, count as an atom's unless the density has a maximum there.", "The values leave out spin–orbit coupling.", "The remaining notes are on the crystal's structure and ground state.", "r²SCAN puts the magnetic metals Cr, Fe and Co too low in energy beside many of their compounds, so one that has been made can seem unstable, most of all where that element is among its competing phases.", "r²SCAN can give a metal moments that are too large, or that the real one lacks, and can choose the wrong order."], "caution": "The crystal's structure or ground state is in some doubt; see the notes after the results.", "structure": {"cell": {"a": 2.986, "c": 15.916}, "sites": [["Ti", "1a", 0, 0, 0], ["Ti", "2g", 0, 0, 0.1879], ["Ti", "2g", 0, 0, 0.3766], ["Ta", "1d", 0.5, 0.5, 0.5], ["Co", "2h", 0.5, 0.5, 0.0937], ["Co", "2h", 0.5, 0.5, 0.282]], "relaxed_in": "r²SCAN", "starting_structure": "a calculated one from the Alexandria database"}, "values": {"mean_charges_e": {"Ti": 1.25, "Ta": -0.88, "Co": -1.34}, "charges_of_unlike_sites_e": {"Ti1": 1.32, "Ti2": 1.32, "Ti3": 1.13}, "mean_basin_volumes_Å3": {"Ti": 10.3, "Ta": 22.7, "Co": 17.0}}, "ground_state": {"method": "r²SCAN", "program": "our DFT code", "energy_above_hull_meV_per_atom": 17, "magnetic_order": "ferromagnetic", "kind_of_order_is_decided_in_this_method": false}, "notes_on_the_results": {"notes": ["The remaining notes are on the crystal's structure and ground state.", "The magnetic order is undecided, since the lowest states are too close to rank with confidence."]}, "run_times": {"this_property": ["Our DFT code, r²SCAN single point with Bader charges (10 atoms, 676 k-points, spin-polarised): 27 s on 16 vCPUs (AMD EPYC)."]}}